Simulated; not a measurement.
{"formula": "Ni2Si", "space_group": "Pmmn", "property": "phonon-limited electrical resistivity", "method": {"name": "Harmonic phonons and their coupling to the electrons by linear response in r²SCAN, without spin–orbit coupling, and then the Boltzmann equation, whose result our own script scales to the converged plasma energy", "program": "dft", "known_error": "In our tests it gave 0.35 to 1.6 times the measured resistivities of 37 compounds, and typically 0.85 times."}, "notes": ["The mesh of phonons stands for a supercell 11 Å wide. The electrons' smearing of 0.4 eV, with which the phonons were calculated, can hide a weak charge-density wave. For the sums over the Fermi surface, the phonons and their coupling were interpolated onto a much denser mesh.", "The resistivity that is given without an axis is the inverse of the conductivity's mean over directions, the mean free path is a mean too, and the plasma energy a root mean square.", "In our tests on 20 superconductors, λ in r²SCAN was typically 1.5 times the value inferred from experiment."], "caution": "Some of these results are doubtful; see the notes after them.", "values": {"resistivity_300K_microohm_cm": 12, "resistivity_by_axis_300K_microohm_cm": {"a": 11, "b": 7.8, "c": 25}, "resistivity_rise_300K_percent_per_K": 0.38, "resistivity_77K_microohm_cm": 1.5, "resistivity_of_8nm_wire_along_best_of_three_axes_300K_microohm_cm": 20, "current_weighted_mean_free_path_300K_nm": 13, "drude_lifetime_300K_fs": 23, "electronic_thermal_conductivity_by_wiedemann_franz_300K_W_per_m_K": 63, "plasma_energy_eV": 4.3, "plasma_energy_by_axis_eV": {"a": 4.5, "b": 5.2, "c": 2.9}, "root_mean_square_fermi_speed_1e6_m_per_s": 0.46, "states_of_both_spins_at_fermi_level_per_eV_per_atom": 0.35, "electron_phonon_coupling_lambda": 0.19, "transport_electron_phonon_coupling": 0.21, "phonon_energy_below_which_half_of_the_transport_coupling_lies_meV": 20, "phonon_energy_below_which_half_of_the_resistivity_at_77K_lies_meV": 16}, "measured": ["Measured on Ni2Si (Pnma): plasma energy 2.4 eV (optical).", "Measured on Ni2Si (orthorhombic, Pnma): resistivity 25 μΩ cm (approximate)."], "structure": {"origin_choice": 2, "cell": {"a": 2.699, "b": 3.753, "c": 6.381}, "sites": [["Ni", "2a", 0.25, 0.25, 0.1094], ["Ni", "2b", 0.25, 0.75, 0.5504], ["Si", "2a", 0.25, 0.25, 0.756]], "relaxed_in": "r²SCAN", "starting_structure": "a calculated one from the Alexandria database"}, "ground_state": {"method": "r²SCAN", "program": "dft", "energy_above_hull_meV_per_atom": 51, "magnetic_order": "none"}, "notes_on_the_results": {"notes": ["In μΩ cm, the resistivity is 1207 times the transport coupling, λ_tr, over the square of the plasma energy in eV, times 0.93 for how fully 300 K excites the phonons, and times 0.93 for the rest: the current favours the states that scatter least, and the bands change within kT of the Fermi level. The rise with temperature and the value at 77 K are by Ziman's formula, which at 77 K lay 10 to 80% above the full Boltzmann equation in our tests.", "The wire is a square one along b, the best of three directions at right angles, whose walls scatter every electron diffusely. Wires in other directions may differ: in our two tests on cubic metals, they gave up to 7% more in NiAl, and about twice as much in ReO₃.", "The mean free path isn't scaled to the converged plasma energy, and its convergence with the mesh for the Fermi surface wasn't checked. With an eighth of the points on the mesh for the Fermi surface, the resistivity comes out within 1%, and the wire's differs by under 1%. The full mesh's density of states is within 3% of the converged one. The phonons' own mesh wasn't refined. At q = (0, 0.5, 0), q = (0, 0.5, 0.5), q = (0.5, 0, 0), q = (0.5, 0, 0.5), q = (0.5, 0.5, 0) and q = (0.5, 0.5, 0.5) in the reciprocal axes of the cell that is given, where a distortion would double the primitive cell, the phonons are merely interpolated, so an instability there could be missed.", "The remaining notes are on the crystal's structure and ground state.", "The crystal lies 51 meV per atom above another structure of this formula, a measured one (COD 2310985) in space group Pnma."]}, "run_times": {"this_property": ["r²SCAN single point, 2 runs (6 atoms): 6 s (140 k-points) and 15 s (1,344 k-points) on 4 vCPUs (AMD EPYC).", "r²SCAN relaxation (6 atoms, 560 k-points, 3 steps): 13 s on 4 vCPUs (AMD EPYC).", "r²SCAN DFPT electron–phonon coupling with its ground state, Boltzmann resistivity and Eliashberg equations (6 atoms, 810 k-points, 30-point q-mesh, 15,360-point fine k- and q-mesh): 9.4 min on 60 vCPUs (Intel Xeon).", "Together these used 9.4 vCPU-hours."]}}